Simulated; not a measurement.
{"formula": "Y3ONS2", "space_group": "C2/m", "property": "point defect", "of": {"defect": "O vacancy"}, "method": {"name": "HSE06 supercell at one k-point, with the atoms held where r²SCAN left them after a search in PBEsol, and corrected for its size", "program": "VASP 6.6.1, with our DFT code for the band gap and the permittivities, and pydefect 0.10.1 for the correction", "known_error": "Seven anion vacancies' levels were 0.5 eV from measured ones on average."}, "notes": ["Charges from +2 to 0 were calculated, in a supercell of 56 atoms whose images lie 9.5 Å apart. There, at one mean-value k-point, away from Γ, VASP relaxed five defect structures with PBEsol, and then, with r²SCAN, the best at each charge that the defect held. A relaxation stops, often at its first step in the second functional, once it is predicted to gain under 4 meV more in the first or 8 meV in the second, and that gain is counted. One that runs out of steps may have up to 50 meV left. The size correction (after Kumagai and Oba) uses a static permittivity of 12.4 to 14.9 by axis.", "The remaining notes are on the crystal's structure and ground state.", "The gap in r²SCAN is typically 20 to 30% too narrow, by our tests."], "caution": "Some of these results are doubtful; see the notes after them.", "values": {"host_band_gap_eV": 3.24, "stable_charges": [2, 1, 0], "further_charges_may_be_stable": true, "transition_levels": [{"charges": "+2/+1", "above_valence_band_eV": 2.0, "below_conduction_band_eV": 1.23}, {"charges": "+1/0", "above_valence_band_eV": 2.75, "below_conduction_band_eV": 0.49}]}, "structure": {"cell": {"a": 15.134, "b": 3.825, "c": 9.522, "beta": 99.54}, "sites": [["Y", "4i", 0.0524, 0, 0.2625], ["Y", "4i", 0.1967, 0, 0.672], ["Y", "4i", 0.3895, 0, 0.0555], ["O", "4i", 0.4599, 0, 0.8613], ["N", "4i", 0.0951, 0, 0.8055], ["S", "4i", 0.2152, 0, 0.1519], ["S", "4i", 0.3648, 0, 0.5302]], "relaxed_in": "r²SCAN", "starting_structure": "a calculated one, made by putting other elements into a structure from the Materials Project or the Crystallography Open Database and relaxing it with the learned potential PET-OMat"}, "ground_state": {"method": "r²SCAN", "program": "our DFT code", "energy_above_hull_meV_per_atom": 7, "magnetic_order": "none"}, "notes_on_the_results": {"notes": ["VASP then ran HSE06 on three of the defect's structures and on the perfect cell, with the atoms held. Those are the states that were stable in r²SCAN or might become so, and the hybrid hasn't tested any other charge. The valence-band top is the perfect cell's highest level, moved by r²SCAN's step from its k-point to the true top, and the gap of 3.2 eV is HSE06's by our DFT code.", "As the Fermi level rises through the gap, the defect's charge goes from +2 to +1, then 0. (+2/+1) lies 2.00 eV above the valence-band top and 1.23 eV below the conduction-band bottom. (+1/0) lies 2.75 eV above the valence-band top and 0.49 eV below the conduction-band bottom. No negative state was found to be stable in the gap.", "Counting from the valence-band top, the study from r²SCAN's energies, in the same gap, has (+2/+1) at 1.97 eV; (+1/0) at 2.74 eV.", "At a charge of +2, its 4 nearest Y (at first 2.24 to 2.29 Å away) move about 0.25 Å outwards, and its nearest O (at first 2.72 Å away) moves about 0.3 Å inwards. At a charge of +1, with one unpaired electron and 83% of the atoms' spin on four Y, its 4 nearest Y (at first 2.24 to 2.29 Å away) move about 0.15 Å outwards, and its nearest O (at first 2.72 Å away) moves about 0.15 Å inwards. At a charge of 0, its 4 nearest Y (at first 2.24 to 2.29 Å away) move about 0.1 Å outwards, and its nearest O (at first 2.72 Å away) moves about 0.1 Å inwards.", "No run was made at a negative charge, since the search stops where PBEsol shows no level of the defect's own for more electrons, so such a state isn't ruled out.", "HSE06 often makes so wide a gap too narrow, by a few tenths of an eV or, in the widest, by over 2 eV, so levels may lie further from one edge or both than is given, and one just inside the true gap may be missed."]}, "run_times": {"this_property": ["Our DFT code, r²SCAN single point (14 atoms, 36 k-points): 8 s on 4 vCPUs (AMD EPYC).", "Our DFT code, HSE06 single point with band energies (14 atoms, 36 k-points, bands at 3 k-points): 80 s on 16 vCPUs (AMD EPYC).", "Our DFT code, r²SCAN single point with band energies (14 atoms, 81 k-points, bands at 4 k-points): 13 s on 4 vCPUs (AMD EPYC).", "Our DFT code, r²SCAN DFPT Γ-point phonons, permittivity and Born charges with their ground state (14 atoms, 60 k-points, further k-points of its own for the field's response): 60 s on 16 vCPUs (AMD EPYC).", "pydefect, finite-size charge corrections, 7 runs: 2 to 3 s each on 4 vCPUs, summing to 17 s.", "Its runs, timed or not, include those on the perfect crystal, and the semilocal search for the defect's structures."]}}